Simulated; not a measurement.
{"formula": "KGaSnSe4", "space_group": "I222", "property": "relaxed structure and ground state", "method": {"name": "HSEsol", "program": "dft", "in_general": "The crystal is relaxed with density functional theory in a plane-wave PAW code, using HSEsol, a hybrid of PBEsol with a quarter of exact exchange at short range, with spin. DFT starts from a learned potential's guess (PET-MAD or PET-OMat) where that lies near the starting structure, and from the starting structure too where the guess goes far. A few collinear magnetic orders are tried wherever a moment survives, and the relaxation keeps the starting symmetry unless such an order lowers it. All this is at 0 K, for perfectly ordered crystals, without zero-point energy, spin–orbit coupling, a Hubbard U or long-range dispersion forces. Here r²SCAN relaxes each crystal first and searches its magnetic orders. HSEsol then relaxes it again on a coarser k-mesh, and its energy is corrected to the usual mesh by the change that r²SCAN shows between the two. In HSE06, where we tested it, that leaves an error of about 2 meV per atom in an insulator, and up to 20 in a metal. Where both functionals give a crystal no moments and a gap of over 0.15 eV, and r²SCAN shows that the coarser mesh displaces its structure, that is corrected in the same way.", "caveats": ["HSEsol keeps HSE06's screening length, which HSE06's authors chose partly by its agreement with 13 solids' measured band gaps, and this crystal may have been among them.", "The real crystal is tetragonal, of the TlSe type, with Ga and Sn mixed on one site and half its K sites empty. This is an ordered model of it, in I222."]}, "values": {"volume_Å3_per_atom": 30.82, "density_g_per_cm3": 4.18, "formation_energy_eV_per_atom": -0.804, "band_gap_eV": 2.69, "least_direct_gap_eV": 2.71, "magnetic_order": "none"}, "structure": {"cell": {"a": 6.404, "b": 8.216, "c": 8.199}, "sites": [["K", "2a", 0, 0, 0], ["Ga", "2c", 0, 0, 0.5], ["Sn", "2d", 0, 0.5, 0], ["Se", "8k", 0.2375, 0.164, 0.6594]], "relaxed_in": "HSEsol", "starting_structure": "a guess, made by ordering the partly filled sites of an entry of the Crystallography Open Database", "before_relaxation": {"space_group": "I222", "cell": {"a": 6.403, "b": 8.186, "c": 8.186}, "sites": [["K", "2a", 0, 0, 0], ["Ga", "2c", 0, 0, 0.5], ["Sn", "2d", 0, 0.5, 0], ["Se", "8k", 0.235, 0.1625, 0.6625]]}}, "notes_on_the_results": {"notes": ["Relaxed KGaSnSe₄: space group I222, 7 atoms in the primitive cell, 30.82 Å³ per atom, 4.18 g/cm³", "Neighbours: K has 8 Se (4 at 3.45 and 4 at 3.49 Å). Ga has 4 Se at 2.42 Å [GaSe₄ tetrahedron, angles 102 to 115°]. Sn has 4 Se at 2.52 Å [SnSe₄ tetrahedron, angles 96 to 118°]. Se has 1 Ga at 2.42 Å, 1 Sn at 2.52 Å (Ga–Se–Sn 81°) and 2 K at 3.45 and 3.49 Å. The shortest Ga–Sn distance is 3.20 Å.", "Formation energy: −0.804 eV per atom, from bcc K (space group Im-3m), α-Ga (space group Cmce), grey Sn (space group Fd-3m) and trigonal Se (space group P3_121).", "Magnetism: no moments.", "r²SCAN had relaxed the crystal to 31.82 Å³ per atom.", "Band gap (HSEsol): 2.69 eV, indirect, from a point near k = (0, 0.33, 0.33) to the zone-boundary point k = (0, 1, 0). The least direct gap is 2.71 eV, at the zone-boundary point k = (0, 1, 0). On this structure r²SCAN's gap is 2.16 eV, and direct. Here k is in the reciprocal axes of the conventional cell."]}, "run_times": {"this_calculation": ["The learned potential PET-MAD, first guess at the structure, which DFT may not use (7 atoms): 12 s on 4 vCPUs (AMD EPYC).", "r²SCAN single point, 4 runs (7 atoms): from 4 s (3×3×3 k-mesh) to 12 s (192 k-points) on 4 vCPUs (AMD EPYC), summing to 35 s.", "r²SCAN relaxation (7 atoms, 45 k-points, 5 steps): 14 s on 4 vCPUs (AMD EPYC).", "HSEsol relaxation (7 atoms, 3×3×3 k-mesh, 5 steps): 2.2 min on 16 vCPUs (AMD EPYC).", "r²SCAN single point with band energies, 2 runs (7 atoms, 45 k-points): 6 s (bands at 14 k-points) and 11 s (bands at 51 k-points) on 4 vCPUs (AMD EPYC).", "HSEsol single point with band energies (7 atoms, 45 k-points, bands at 5 k-points): 90 s on 16 vCPUs (Intel Xeon).", "Together these used 64 vCPU-minutes."]}}